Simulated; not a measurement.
{"formula": "Rb3Gd(PO4)2", "space_group": "P-3m1", "property": "orbital make-up of the electronic states", "method": {"name": "r²SCAN, with Löwdin's projections of the states", "program": "our DFT code", "known_error": "In our tests on 61 crystals, our DFT code and VASP agreed within 0.05 eV on a centre and 1 point on a share nine times in ten, but another choice of orbitals often changes a share by 10 to 60% of itself, and typically moves a centre by 0.1 eV, or by 0.3 for an early metal's d and 0.7 for a metal's p."}, "notes": ["Our DFT code projects the states on free atoms' orbitals, made orthogonal by Löwdin's method, and our own script averages over energy, so counts and shares are approximate.", "A shell's centre is the mean energy of the middle 80% of its filled states, over all its element's atoms, and its marks are the means around their 10% and 90% points. Its count includes its share of the bonds, so a formally empty shell has one too.", "What a shell has below the lowest energy that is counted, as in the 2s bands of N, O and F, is left out, so its count can be short.", "r²SCAN puts Gd's filled 4f states about 3 eV too high, and its empty ones too low.", "Energies are from the valence-band top, and states are counted down to −12 eV, or −17 for Rb 4p. A shell may have gaps between its marks, so its centre is a mean and needn't be a level. Weight in a distant band can pull a mark far out, and the centre too.", "The shares of the highest filled and the lowest empty state are means over any states that are degenerate with them. Those within 0.3 eV can differ, since a flatter band nearby can outweigh that state.", "The rest of the states lies in shells that aren't named, such as most elements' outer s, or in no orbital, as between the atoms. Most metals' empty p shells aren't projected on, so their neighbours' counts and shares take in part of that weight.", "The d shell of Gd is wide enough to take in part of the neighbours' states, so its weight in the filled states can be too high.", "These states are calculated without spin–orbit coupling, which would split Gd 4f and Rb 4p.", "The remaining notes are on the crystal's structure and ground state.", "The gap in r²SCAN is typically 20 to 30% too narrow, by our tests.", "r²SCAN can choose the wrong magnetic order, or give one to a crystal that really has none."], "caution": "The crystal's structure or ground state is in some doubt; see the notes after the results.", "structure": {"cell": {"a": 5.752, "c": 8.078}, "sites": [["Rb", "1a", 0, 0, 0], ["Rb", "2d", "1/3", "2/3", 0.2536], ["Gd", "1b", 0, 0, 0.5], ["P", "2d", "1/3", "2/3", 0.7309], ["O", "2d", "1/3", "2/3", 0.9181], ["O", "6i", 0.1871, 0.8129, 0.6635]], "relaxed_in": "r²SCAN", "starting_structure": "a calculated one, made by putting other elements into a structure from the Materials Project or the Crystallography Open Database and relaxing it with the learned potential PET-OMat"}, "values": {"filled_shells": {"Rb 4p": {"electrons_per_atom": 6.0, "centre_eV": -9.1, "lower_mark_eV": -9.5, "upper_mark_eV": -8.7}, "Gd 5d": {"electrons_per_atom": 1.2, "centre_eV": -3.71, "lower_mark_eV": -7.6, "upper_mark_eV": -1.0}, "Gd 4f": {"electrons_per_atom": 7.1, "centre_eV": -2.43, "lower_mark_eV": -2.8, "upper_mark_eV": -1.8}, "P 3p": {"electrons_per_atom": 1.1, "centre_eV": -4.67, "lower_mark_eV": -5.9, "upper_mark_eV": -2.6}, "O 2p": {"electrons_per_atom": 5.1, "centre_eV": -2.38, "lower_mark_eV": -5.7, "upper_mark_eV": -0.3}}, "shares_within_0.3_eV_of_the_valence_band_top_percent": {"O 2p": 97, "Gd 4f": 1, "the rest": 2}, "shares_within_0.3_eV_of_the_conduction_band_bottom_percent": {"Gd 4f": 98, "O 2p": 1, "the rest": 1}, "shares_of_the_highest_filled_state_percent": {"O 2p": 96, "Gd 4f": 2, "the rest": 1}, "shares_of_the_lowest_empty_state_percent": {"Gd 4f": 99, "the rest": 1}, "other_spins_edge_below_the_valence_band_top_eV": 0.04, "other_spins_edge_above_the_conduction_band_bottom_eV": 0.8, "top_and_bottom_have_opposite_spins": true}, "ground_state": {"method": "r²SCAN", "program": "our DFT code", "energy_above_hull_meV_per_atom": 0, "magnetic_order": "ferromagnetic", "kind_of_order_is_decided_in_this_method": false}, "notes_on_the_results": {"notes": ["The highest energy at which Rb 4p holds most of the states is −8.78 eV, and the next band begins 1.00 eV above that.", "The remaining notes are on the crystal's structure and ground state.", "The magnetic order is undecided, since the lowest states are too close to rank with confidence."]}, "run_times": {"this_property": ["Our DFT code, r²SCAN single point with density of states (14 atoms, 75 k-points, 847-point k-mesh for the density of states, spin-polarised): 20 s on 16 vCPUs (AMD EPYC)."]}}